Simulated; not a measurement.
{"material": "amorphous Al₂Sr₂O₅ on 4H-SiC", "family": "amorphous insulators on GaN and silicon carbide", "design": {"channel": "4H-SiC", "host": "Sr", "guest": "Al", "share": 0.5, "nitrogen": 0}, "what": "one periodic stack of amorphous Al₂Sr₂O₅ and 4H-SiC(0001), with two interfaces", "formula": "Al24Sr24C120H24O72Si120", "method": "Quenched from the melt with the learned potential PET-MAD, and partly relaxed in r²SCAN with the channel's inner planes held. The barriers use this stack's line-up, HSE06 edges for the channel, and dielectric-dependent PBE0 edges for the vibrating glass. The channel is two mirrored halves, whose backs are capped with hydrogen and face each other across a gap.", "check_against_measurements": {"summary": "Barriers for holes were compared with 18 photoemission values from three groups, mostly of simple oxides on GaN. A change of insulator within one group's values was 0.63 eV off, against 1.03 eV for predicting no change, but among the metal oxides alone it was hardly better than predicting no change. Barriers for electrons failed the same check (1.6 eV off, no better than no change), and oxynitrides, the interface's own dipole and the other properties are unchecked.", "properties": {"barrier for holes": {"bar": "missed, with an error in a change of 0.63 eV, where 0.5 was allowed and predicting no change gives 1.03", "least_change_taken_as_resolved": "0.65 eV"}}, "failed": {"barrier for electrons": "an error in a change of 1.63 eV, against a bar of 0.50 and 1.60 for predicting no change"}}, "known_limit": "Against 12 measured cases on GaN and SiC, ten of this method's conduction edges were within about 0.8 eV, as often high as low. MgO's was about 3 eV too low, and that of an oxide of Al and Ti 1.5 eV too high. So a change in the barrier for electrons between insulators was no better than predicting none.", "caveats": ["By our own rule, a cell is partly crystallised if its cations' strongest Bragg peak is over half a perfect crystal's. Glassy ones have 0.15 to 0.4 of it, and some lie between.", "The hybrid's gaps of these glasses can miss those of real films by about 2 eV either way. Silica's is 9.9 eV against a measured 8.9 (Afanas'ev and Stesmans, 2000), and MgO's barriers on GaN are 2.3 eV for holes and 0.1 for electrons, against a measured 1.2 and 2.8 (Supardan and colleagues, 2019)."], "against_photoemission": "This very pair wasn't compared. In the check's Al₂O₃ on 4H-SiC, the insulator's conduction edge over the channel's valence edge is 0.82 eV below one group's measured value, and the barrier for holes is 0.71 eV above one group's measured value. In the check's Al₂Hf₂O₇ on 4H-SiC, the insulator's conduction edge over the channel's valence edge is 0.24 eV below one group's measured value, and the barrier for holes is 1.01 eV above one group's measured value. This design may miss by another amount.", "quench_ps": 13.8, "partly_crystallised": false, "strongest_bragg_peak_of_the_cations": 0.161, "barriers_ev": {"electrons": 0.035, "holes": 2.969}, "r2scan_gap_at_one_k_point_ev": 1.764, "largest_force_left_ev_angstrom": 0.145, "structure_from_learned_potential": {"lattice_angstrom": [[9.228, 5.328, 0.0], [-9.228, 5.328, 0.0], [0.0, 0.0, 48.778]], "sites_fractional": [["Si", 0.0004, 0.5003, 0.5622], ["Si", 0.1658, 0.832, 0.5612], ["Si", 0.0046, 0.9999, 0.562], ["Si", 0.1663, 0.3343, 0.5603], ["Si", 0.3325, 0.6692, 0.5612], ["Si", 0.3377, 0.1771, 0.5615], ["Si", 0.5016, 0.5014, 0.5598], ["Si", 0.6709, 0.8343, 0.5639], ["Si", 0.5018, 0.0032, 0.5652], ["Si", 0.6682, 0.3352, 0.5611], ["Si", 0.8315, 0.665, 0.5623], ["Si", 0.845, 0.166, 0.5628], ["C", 0.1657, 0.6665, 0.548], ["C", 0.3349, 0.0038, 0.5506], ["C", 0.1677, 0.1681, 0.5482], ["C", 0.3343, 0.5017, 0.5488], ["C", 0.5027, 0.8367, 0.5504], ["C", 0.5039, 0.3362, 0.5474], ["C", 0.668, 0.668, 0.5488], ["C", 0.837, 0.9988, 0.5492], ["C", 0.6721, 0.1672, 0.5512], ["C", 0.835, 0.501, 0.549], ["C", 0.999, 0.8315, 0.5494], ["C", 0.0014, 0.3356, 0.5486], ["Si", 0.1663, 0.6665, 0.5099], ["Si", 0.334, 0.0006, 0.511], ["Si", 0.1664, 0.1665, 0.5099], ["Si", 0.3334, 0.5004, 0.5099], ["Si", 0.5008, 0.8346, 0.5111], ["Si", 0.5007, 0.3336, 0.5095], ["Si", 0.6671, 0.6673, 0.5102], ["Si", 0.8337, 0.9996, 0.5106], ["Si", 0.6675, 0.1661, 0.5111], ["Si", 0.8337, 0.5004, 0.5103], ["Si", 0.9993, 0.8328, 0.5104], ["Si", 0.9998, 0.3336, 0.5101], ["C", 0.1667, 0.5, 0.4974], ["C", 0.3333, 0.8333, 0.4974], ["C", 0.1667, 1.0, 0.4974], ["C", 0.3333, 0.3333, 0.4974], ["C", 0.5, 0.6667, 0.4974], ["C", 0.5, 0.1667, 0.4974], ["C", 0.6667, 0.5, 0.4974], ["C", 0.8333, 0.8333, 0.4974], ["C", 0.6667, 1.0, 0.4974], ["C", 0.8333, 0.3333, 0.4974], ["C", 0.0, 0.6667, 0.4974], ["C", 0.0, 0.1667, 0.4974], ["Si", 0.1667, 0.5, 0.4586], ["Si", 0.3333, 0.8333, 0.4586], ["Si", 0.1667, 1.0, 0.4586], ["Si", 0.3333, 0.3333, 0.4586], ["Si", 0.5, 0.6667, 0.4586], ["Si", 0.5, 0.1667, 0.4586], ["Si", 0.6667, 0.5, 0.4586], ["Si", 0.8333, 0.8333, 0.4586], ["Si", 0.6667, 1.0, 0.4586], ["Si", 0.8333, 0.3333, 0.4586], ["Si", 0.0, 0.6667, 0.4586], ["Si", 0.0, 0.1667, 0.4586], ["C", 0.1667, 0.6667, 0.4456], ["C", 0.3333, 0.0, 0.4456], ["C", 0.1667, 0.1667, 0.4456], ["C", 0.3333, 0.5, 0.4456], ["C", 0.5, 0.8333, 0.4456], ["C", 0.5, 0.3333, 0.4456], ["C", 0.6667, 0.6667, 0.4456], ["C", 0.8333, 0.0, 0.4456], ["C", 0.6667, 0.1667, 0.4456], ["C", 0.8333, 0.5, 0.4456], ["C", 0.0, 0.8333, 0.4456], ["C", 0.0, 0.3333, 0.4456], ["Si", 0.1667, 0.6667, 0.4069], ["Si", 0.3333, 0.0, 0.4069], ["Si", 0.1667, 0.1667, 0.4069], ["Si", 0.3333, 0.5, 0.4069], ["Si", 0.5, 0.8333, 0.4069], ["Si", 0.5, 0.3333, 0.4069], ["Si", 0.6667, 0.6667, 0.4069], ["Si", 0.8333, 0.0, 0.4069], ["Si", 0.6667, 0.1667, 0.4069], ["Si", 0.8333, 0.5, 0.4069], ["Si", 0.0, 0.8333, 0.4069], ["Si", 0.0, 0.3333, 0.4069], ["C", 1.0, 0.5, 0.3942], ["C", 0.1667, 0.8333, 0.3942], ["C", 0.0, 0.0, 0.3942], ["C", 0.1667, 0.3333, 0.3942], ["C", 0.3333, 0.6667, 0.3942], ["C", 0.3333, 0.1667, 0.3942], ["C", 0.5, 0.5, 0.3942], ["C", 0.6667, 0.8333, 0.3942], ["C", 0.5, 1.0, 0.3942], ["C", 0.6667, 0.3333, 0.3942], ["C", 0.8333, 0.6667, 0.3942], ["C", 0.8333, 0.1667, 0.3942], ["Si", 1.0, 0.5, 0.3553], ["Si", 0.1667, 0.8333, 0.3553], ["Si", 0.0, 0.0, 0.3553], ["Si", 0.1667, 0.3333, 0.3553], ["Si", 0.3333, 0.6667, 0.3553], ["Si", 0.3333, 0.1667, 0.3553], ["Si", 0.5, 0.5, 0.3553], ["Si", 0.6667, 0.8333, 0.3553], ["Si", 0.5, 1.0, 0.3553], ["Si", 0.6667, 0.3333, 0.3553], ["Si", 0.8333, 0.6667, 0.3553], ["Si", 0.8333, 0.1667, 0.3553], ["C", 0.1667, 0.6667, 0.3424], ["C", 0.3333, 0.0, 0.3424], ["C", 0.1667, 0.1667, 0.3424], ["C", 0.3333, 0.5, 0.3424], ["C", 0.5, 0.8333, 0.3424], ["C", 0.5, 0.3333, 0.3424], ["C", 0.6667, 0.6667, 0.3424], ["C", 0.8333, 0.0, 0.3424], ["C", 0.6667, 0.1667, 0.3424], ["C", 0.8333, 0.5, 0.3424], ["C", 0.0, 0.8333, 0.3424], ["C", 0.0, 0.3333, 0.3424], ["H", 0.1667, 0.6667, 0.3205], ["H", 0.3333, 0.0, 0.3205], ["H", 0.1667, 0.1667, 0.3205], ["H", 0.3333, 0.5, 0.3205], ["H", 0.5, 0.8333, 0.3205], ["H", 0.5, 0.3333, 0.3205], ["H", 0.6667, 0.6667, 0.3205], ["H", 0.8333, 0.0, 0.3205], ["H", 0.6667, 0.1667, 0.3205], ["H", 0.8333, 0.5, 0.3205], ["H", 0.0, 0.8333, 0.3205], ["H", 0.0, 0.3333, 0.3205], ["Si", 0.0012, 0.505, 0.9995], ["Si", 0.172, 0.8373, 0.0007], ["Si", 0.9983, 0.0014, 0.0015], ["Si", 0.1619, 0.3327, 0.0001], ["Si", 0.3326, 0.6687, 0.9993], ["Si", 0.331, 0.1717, 0.0011], ["Si", 0.4935, 0.4976, 0.9993], ["Si", 0.6706, 0.841, 0.9984], ["Si", 0.4977, 0.0029, 0.0002], ["Si", 0.6657, 0.3347, 1.0], ["Si", 0.8294, 0.664, 0.9977], ["Si", 0.832, 0.1715, 0.0011], ["C", 0.1682, 0.6693, 0.0132], ["C", 0.3342, 0.0052, 0.0137], ["C", 0.164, 0.1678, 0.014], ["C", 0.3304, 0.5013, 0.0125], ["C", 0.5012, 0.8362, 0.0118], ["C", 0.5009, 0.3364, 0.0131], ["C", 0.6643, 0.669, 0.0109], ["C", 0.8322, 0.003, 0.0136], ["C", 0.664, 0.1689, 0.0129], ["C", 0.8315, 0.5009, 0.0123], ["C", 0.9984, 0.8314, 0.0116], ["C", 0.9983, 0.3372, 0.0131], ["Si", 0.167, 0.6668, 0.0516], ["Si", 0.3336, 0.0009, 0.0519], ["Si", 0.1661, 0.1669, 0.052], ["Si", 0.3328, 0.5004, 0.0513], ["Si", 0.5004, 0.8337, 0.0511], ["Si", 0.5006, 0.3341, 0.0517], ["Si", 0.6663, 0.6673, 0.0507], ["Si", 0.8328, 0.0002, 0.0519], ["Si", 0.666, 0.1672, 0.0517], ["Si", 0.8329, 0.5002, 0.0512], ["Si", 0.9994, 0.8323, 0.0511], ["Si", 0.9999, 0.3342, 0.0516], ["C", 0.1667, 0.5, 0.0644], ["C", 0.3333, 0.8333, 0.0644], ["C", 0.1667, 1.0, 0.0644], ["C", 0.3333, 0.3333, 0.0644], ["C", 0.5, 0.6667, 0.0644], ["C", 0.5, 0.1667, 0.0644], ["C", 0.6667, 0.5, 0.0644], ["C", 0.8333, 0.8333, 0.0644], ["C", 0.6667, 1.0, 0.0644], ["C", 0.8333, 0.3333, 0.0644], ["C", 0.0, 0.6667, 0.0644], ["C", 0.0, 0.1667, 0.0644], ["Si", 0.1667, 0.5, 0.1032], ["Si", 0.3333, 0.8333, 0.1032], ["Si", 0.1667, 1.0, 0.1032], ["Si", 0.3333, 0.3333, 0.1032], ["Si", 0.5, 0.6667, 0.1032], ["Si", 0.5, 0.1667, 0.1032], ["Si", 0.6667, 0.5, 0.1032], ["Si", 0.8333, 0.8333, 0.1032], ["Si", 0.6667, 1.0, 0.1032], ["Si", 0.8333, 0.3333, 0.1032], ["Si", 0.0, 0.6667, 0.1032], ["Si", 0.0, 0.1667, 0.1032], ["C", 0.1667, 0.6667, 0.1162], ["C", 0.3333, 0.0, 0.1162], ["C", 0.1667, 0.1667, 0.1162], ["C", 0.3333, 0.5, 0.1162], ["C", 0.5, 0.8333, 0.1162], ["C", 0.5, 0.3333, 0.1162], ["C", 0.6667, 0.6667, 0.1162], ["C", 0.8333, 0.0, 0.1162], ["C", 0.6667, 0.1667, 0.1162], ["C", 0.8333, 0.5, 0.1162], ["C", 0.0, 0.8333, 0.1162], ["C", 0.0, 0.3333, 0.1162], ["Si", 0.1667, 0.6667, 0.1549], ["Si", 0.3333, 0.0, 0.1549], ["Si", 0.1667, 0.1667, 0.1549], ["Si", 0.3333, 0.5, 0.1549], ["Si", 0.5, 0.8333, 0.1549], ["Si", 0.5, 0.3333, 0.1549], ["Si", 0.6667, 0.6667, 0.1549], ["Si", 0.8333, 0.0, 0.1549], ["Si", 0.6667, 0.1667, 0.1549], ["Si", 0.8333, 0.5, 0.1549], ["Si", 0.0, 0.8333, 0.1549], ["Si", 0.0, 0.3333, 0.1549], ["C", 1.0, 0.5, 0.1677], ["C", 0.1667, 0.8333, 0.1677], ["C", 0.0, 0.0, 0.1677], ["C", 0.1667, 0.3333, 0.1677], ["C", 0.3333, 0.6667, 0.1677], ["C", 0.3333, 0.1667, 0.1677], ["C", 0.5, 0.5, 0.1677], ["C", 0.6667, 0.8333, 0.1677], ["C", 0.5, 1.0, 0.1677], ["C", 0.6667, 0.3333, 0.1677], ["C", 0.8333, 0.6667, 0.1677], ["C", 0.8333, 0.1667, 0.1677], ["Si", 1.0, 0.5, 0.2065], ["Si", 0.1667, 0.8333, 0.2065], ["Si", 0.0, 0.0, 0.2065], ["Si", 0.1667, 0.3333, 0.2065], ["Si", 0.3333, 0.6667, 0.2065], ["Si", 0.3333, 0.1667, 0.2065], ["Si", 0.5, 0.5, 0.2065], ["Si", 0.6667, 0.8333, 0.2065], ["Si", 0.5, 1.0, 0.2065], ["Si", 0.6667, 0.3333, 0.2065], ["Si", 0.8333, 0.6667, 0.2065], ["Si", 0.8333, 0.1667, 0.2065], ["C", 0.1667, 0.6667, 0.2194], ["C", 0.3333, 0.0, 0.2194], ["C", 0.1667, 0.1667, 0.2194], ["C", 0.3333, 0.5, 0.2194], ["C", 0.5, 0.8333, 0.2194], ["C", 0.5, 0.3333, 0.2194], ["C", 0.6667, 0.6667, 0.2194], ["C", 0.8333, 0.0, 0.2194], ["C", 0.6667, 0.1667, 0.2194], ["C", 0.8333, 0.5, 0.2194], ["C", 0.0, 0.8333, 0.2194], ["C", 0.0, 0.3333, 0.2194], ["H", 0.1667, 0.6667, 0.2413], ["H", 0.3333, 0.0, 0.2413], ["H", 0.1667, 0.1667, 0.2413], ["H", 0.3333, 0.5, 0.2413], ["H", 0.5, 0.8333, 0.2413], ["H", 0.5, 0.3333, 0.2413], ["H", 0.6667, 0.6667, 0.2413], ["H", 0.8333, 0.0, 0.2413], ["H", 0.6667, 0.1667, 0.2413], ["H", 0.8333, 0.5, 0.2413], ["H", 0.0, 0.8333, 0.2413], ["H", 0.0, 0.3333, 0.2413], ["Sr", 0.6754, 0.2504, 0.7712], ["Al", 0.7237, 0.6954, 0.7937], ["Al", 0.0419, 0.8527, 0.8005], ["O", 0.3274, 0.1868, 0.9683], ["O", 0.9859, 0.0018, 0.9681], ["Al", 0.6545, 0.4942, 0.6095], ["Sr", 0.9134, 0.9477, 0.7419], ["O", 0.0966, 0.4384, 0.9191], ["Al", 0.8395, 0.0986, 0.6692], ["O", 0.1556, 0.7336, 0.9218], ["O", 0.4107, 0.4301, 0.687], ["O", 0.3635, 0.9162, 0.6853], ["O", 0.0109, 0.998, 0.7937], ["O", 0.3558, 0.1509, 0.7136], ["Sr", 0.1069, 0.6131, 0.8113], ["O", 0.003, 0.5173, 0.9668], ["O", 0.312, 0.6672, 0.5944], ["O", 0.6798, 0.8306, 0.5967], ["O", 0.9381, 0.2866, 0.6754], ["O", 0.3362, 0.1393, 0.7708], ["O", 0.4928, 0.0056, 0.9663], ["Sr", 0.1743, 0.4889, 0.6704], ["O", 0.6729, 0.7096, 0.7582], ["O", 0.1253, 0.1801, 0.7348], ["O", 0.8818, 0.1697, 0.5958], ["O", 0.8375, 0.0155, 0.7013], ["O", 0.6646, 0.3494, 0.5948], ["Sr", 0.8507, 0.8154, 0.6356], ["O", 0.4452, 0.1773, 0.9259], ["Sr", 0.5251, 0.83, 0.772], ["O", 0.38, 0.3075, 0.8614], ["Al", 0.0352, 0.1558, 0.6147], ["Sr", 0.2255, 0.8604, 0.8767], ["O", 0.8107, 0.6471, 0.5961], ["Sr", 0.5735, 0.8673, 0.6955], ["O", 0.6189, 0.1563, 0.718], ["Sr", 0.5679, 0.2887, 0.8851], ["Al", 0.3382, 0.9742, 0.7718], ["O", 0.127, 0.8716, 0.8318], ["Al", 0.4251, 0.3245, 0.9419], ["O", 0.3939, 0.9184, 0.7425], ["Sr", 0.5603, 0.9344, 0.8343], ["O", 0.1551, 0.0354, 0.8867], ["O", 0.1653, 0.3273, 0.5941], ["Al", 0.8578, 0.0169, 0.8006], ["O", 0.2702, 0.2972, 0.9188], ["Al", 0.0416, 0.2894, 0.8374], ["O", 0.1848, 0.3308, 0.8145], ["O", 0.9595, 0.1237, 0.923], ["O", 0.7985, 0.0578, 0.7698], ["Al", 0.0366, 0.5538, 0.9321], ["O", 0.5743, 0.5183, 0.7967], ["O", 0.1559, 0.8139, 0.5948], ["Al", 0.3104, 0.8077, 0.9456], ["Al", 0.159, 0.6631, 0.6096], ["Al", 0.574, 0.5107, 0.759], ["O", 0.3386, 0.6823, 0.9654], ["Al", 0.5033, 0.5394, 0.6592], ["O", 0.3651, 0.5104, 0.6361], ["Al", 0.7421, 0.4957, 0.9415], ["O", 0.6937, 0.8654, 0.964], ["O", 0.9692, 0.4237, 0.7629], ["O", 0.6285, 0.4847, 0.6447], ["O", 0.2051, 0.2157, 0.6355], ["O", 0.0863, 0.2392, 0.8693], ["Al", 0.578, 0.1555, 0.944], ["Al", 0.854, 0.0346, 0.9526], ["Al", 0.3045, 0.2193, 0.7418], ["O", 0.4853, 0.0221, 0.7946], ["O", 0.5026, 0.0132, 0.5988], ["Sr", 0.9073, 0.9776, 0.8714], ["O", 0.6627, 0.9042, 0.8812], ["Sr", 0.2722, 0.0169, 0.625], ["O", 0.3669, 0.6984, 0.812], ["O", 0.662, 0.3278, 0.9645], ["O", 0.482, 0.0266, 0.8707], ["Sr", 0.27, 0.1497, 0.8199], ["O", 0.612, 0.7264, 0.6635], ["O", 0.1555, 0.8338, 0.7761], ["O", 0.1532, 0.3245, 0.9674], ["O", 0.0211, 0.0051, 0.5956], ["O", 0.0986, 0.8931, 0.6646], ["O", 0.8831, 0.6901, 0.7949], ["Sr", 0.9762, 0.6236, 0.7425], ["Sr", 0.7323, 0.2154, 0.624], ["Sr", 0.1549, 0.1372, 0.682], ["O", 0.0015, 0.4252, 0.8443], ["Sr", 0.4139, 0.524, 0.8316], ["O", 0.4753, 0.4785, 0.9661], ["Al", 0.5657, 0.9768, 0.897], ["O", 0.6615, 0.0329, 0.6583], ["O", 0.814, 0.6436, 0.9642], ["Al", 0.1776, 0.7899, 0.6755], ["Sr", 0.5013, 0.8101, 0.6276], ["O", 0.7178, 0.8371, 0.8112], ["O", 0.8596, 0.4844, 0.9176], ["O", 0.3944, 0.4067, 0.7497], ["O", 0.9333, 0.0654, 0.6443], ["Al", 0.3243, 0.3618, 0.6135], ["Al", 0.1143, 0.2992, 0.9334], ["Sr", 0.1563, 0.365, 0.7677], ["Sr", 0.9006, 0.3025, 0.8905], ["O", 0.6722, 0.1417, 0.9154], ["Al", 0.4294, 0.0339, 0.7139], ["O", 0.8796, 0.1212, 0.8297], ["O", 0.5877, 0.4641, 0.9222], ["Sr", 0.873, 0.2393, 0.723], ["O", 0.4374, 0.8484, 0.9189], ["O", 0.688, 0.456, 0.744], ["O", 0.2025, 0.705, 0.6442], ["O", 0.8229, 0.1644, 0.9678], ["O", 0.4997, 0.4898, 0.594], ["O", 0.3479, 0.2123, 0.5942], ["Al", 0.2311, 0.225, 0.8839], ["O", 0.201, 0.8511, 0.9678], ["Sr", 0.5218, 0.6721, 0.9328], ["Sr", 0.1575, 0.0014, 0.9366], ["Sr", 0.5899, 0.3663, 0.698], ["O", 0.0947, 0.6449, 0.6988], ["O", 0.0077, 0.5083, 0.5961]]}, "structure_after_r2scan": {"lattice_angstrom": [[9.228, 5.328, 0.0], [-9.228, 5.328, 0.0], [0.0, 0.0, 48.778]], "sites_fractional": [["Si", 0.9987, 0.4974, 0.5618], ["Si", 0.1638, 0.8289, 0.5611], ["Si", 0.003, 0.9974, 0.5618], ["Si", 0.1654, 0.332, 0.5602], ["Si", 0.3309, 0.6656, 0.561], ["Si", 0.3363, 0.1744, 0.5615], ["Si", 0.5004, 0.4988, 0.5599], ["Si", 0.6695, 0.8323, 0.5637], ["Si", 0.4985, 0.9981, 0.5648], ["Si", 0.6671, 0.3323, 0.5608], ["Si", 0.8294, 0.6617, 0.5623], ["Si", 0.8443, 0.1644, 0.5625], ["C", 0.1649, 0.6644, 0.5479], ["C", 0.333, 0.0012, 0.5506], ["C", 0.1666, 0.1659, 0.5482], ["C", 0.3334, 0.4992, 0.5488], ["C", 0.501, 0.8334, 0.5503], ["C", 0.5028, 0.3339, 0.5475], ["C", 0.6666, 0.666, 0.5489], ["C", 0.8356, 0.9967, 0.5491], ["C", 0.6701, 0.1639, 0.5513], ["C", 0.8336, 0.4986, 0.5488], ["C", 0.9973, 0.8289, 0.5495], ["C", 0.001, 0.3337, 0.5484], ["Si", 0.166, 0.6661, 0.5098], ["Si", 0.3335, 0.0002, 0.5109], ["Si", 0.1663, 0.1662, 0.5099], ["Si", 0.3333, 0.4999, 0.51], ["Si", 0.5005, 0.8339, 0.511], ["Si", 0.5005, 0.3334, 0.5096], ["Si", 0.6669, 0.6669, 0.5103], ["Si", 0.8335, 0.9992, 0.5105], ["Si", 0.6674, 0.1656, 0.5111], ["Si", 0.8336, 0.5001, 0.5102], ["Si", 0.9988, 0.8322, 0.5104], ["Si", 0.9999, 0.3333, 0.51], ["C", 0.1667, 0.5, 0.4974], ["C", 0.3333, 0.8333, 0.4974], ["C", 0.1667, 1.0, 0.4974], ["C", 0.3333, 0.3333, 0.4974], ["C", 0.5, 0.6667, 0.4974], ["C", 0.5, 0.1667, 0.4974], ["C", 0.6667, 0.5, 0.4974], ["C", 0.8333, 0.8333, 0.4974], ["C", 0.6667, 1.0, 0.4974], ["C", 0.8333, 0.3333, 0.4974], ["C", 0.0, 0.6667, 0.4974], ["C", 0.0, 0.1667, 0.4974], ["Si", 0.1667, 0.5, 0.4586], ["Si", 0.3333, 0.8333, 0.4586], ["Si", 0.1667, 1.0, 0.4586], ["Si", 0.3333, 0.3333, 0.4586], ["Si", 0.5, 0.6667, 0.4586], ["Si", 0.5, 0.1667, 0.4586], ["Si", 0.6667, 0.5, 0.4586], ["Si", 0.8333, 0.8333, 0.4586], ["Si", 0.6667, 1.0, 0.4586], ["Si", 0.8333, 0.3333, 0.4586], ["Si", 0.0, 0.6667, 0.4586], ["Si", 0.0, 0.1667, 0.4586], ["C", 0.1667, 0.6667, 0.4456], ["C", 0.3333, 0.0, 0.4456], ["C", 0.1667, 0.1667, 0.4456], ["C", 0.3333, 0.5, 0.4456], ["C", 0.5, 0.8333, 0.4456], ["C", 0.5, 0.3333, 0.4456], ["C", 0.6667, 0.6667, 0.4456], ["C", 0.8333, 0.0, 0.4456], ["C", 0.6667, 0.1667, 0.4456], ["C", 0.8333, 0.5, 0.4456], ["C", 0.0, 0.8333, 0.4456], ["C", 0.0, 0.3333, 0.4456], ["Si", 0.1667, 0.6667, 0.4069], ["Si", 0.3333, 0.0, 0.4069], ["Si", 0.1667, 0.1667, 0.4069], ["Si", 0.3333, 0.5, 0.4069], ["Si", 0.5, 0.8333, 0.4069], ["Si", 0.5, 0.3333, 0.4069], ["Si", 0.6667, 0.6667, 0.4069], ["Si", 0.8333, 0.0, 0.4069], ["Si", 0.6667, 0.1667, 0.4069], ["Si", 0.8333, 0.5, 0.4069], ["Si", 0.0, 0.8333, 0.4069], ["Si", 0.0, 0.3333, 0.4069], ["C", 1.0, 0.5, 0.3942], ["C", 0.1667, 0.8333, 0.3942], ["C", 0.0, 0.0, 0.3942], ["C", 0.1667, 0.3333, 0.3942], ["C", 0.3333, 0.6667, 0.3942], ["C", 0.3333, 0.1667, 0.3942], ["C", 0.5, 0.5, 0.3942], ["C", 0.6667, 0.8333, 0.3942], ["C", 0.5, 1.0, 0.3942], ["C", 0.6667, 0.3333, 0.3942], ["C", 0.8333, 0.6667, 0.3942], ["C", 0.8333, 0.1667, 0.3942], ["Si", 1.0, 0.5, 0.3553], ["Si", 0.1667, 0.8333, 0.3553], ["Si", 0.0, 0.0, 0.3553], ["Si", 0.1667, 0.3333, 0.3553], ["Si", 0.3333, 0.6667, 0.3553], ["Si", 0.3333, 0.1667, 0.3553], ["Si", 0.5, 0.5, 0.3553], ["Si", 0.6667, 0.8333, 0.3553], ["Si", 0.5, 1.0, 0.3553], ["Si", 0.6667, 0.3333, 0.3553], ["Si", 0.8333, 0.6667, 0.3553], ["Si", 0.8333, 0.1667, 0.3553], ["C", 0.1667, 0.6667, 0.3424], ["C", 0.3333, 0.0, 0.3424], ["C", 0.1667, 0.1667, 0.3424], ["C", 0.3333, 0.5, 0.3424], ["C", 0.5, 0.8333, 0.3424], ["C", 0.5, 0.3333, 0.3424], ["C", 0.6667, 0.6667, 0.3424], ["C", 0.8333, 0.0, 0.3424], ["C", 0.6667, 0.1667, 0.3424], ["C", 0.8333, 0.5, 0.3424], ["C", 0.0, 0.8333, 0.3424], ["C", 0.0, 0.3333, 0.3424], ["H", 0.1667, 0.6667, 0.3205], ["H", 0.3333, 0.0, 0.3205], ["H", 0.1667, 0.1667, 0.3205], ["H", 0.3333, 0.5, 0.3205], ["H", 0.5, 0.8333, 0.3205], ["H", 0.5, 0.3333, 0.3205], ["H", 0.6667, 0.6667, 0.3205], ["H", 0.8333, 0.0, 0.3205], ["H", 0.6667, 0.1667, 0.3205], ["H", 0.8333, 0.5, 0.3205], ["H", 0.0, 0.8333, 0.3205], ["H", 0.0, 0.3333, 0.3205], ["Si", 0.0011, 0.5026, 0.9995], ["Si", 0.1718, 0.8352, 0.0008], ["Si", 0.9989, 1.0, 0.0017], ["Si", 0.1624, 0.3313, 0.0002], ["Si", 0.3327, 0.6667, 0.9995], ["Si", 0.3318, 0.1702, 0.0013], ["Si", 0.4938, 0.4957, 0.9995], ["Si", 0.6706, 0.8394, 0.9987], ["Si", 0.4975, 0.0008, 0.0004], ["Si", 0.6661, 0.3334, 0.0004], ["Si", 0.8299, 0.6629, 0.9978], ["Si", 0.8323, 0.1701, 0.0012], ["C", 0.1678, 0.6671, 0.0131], ["C", 0.3339, 0.0035, 0.0137], ["C", 0.1646, 0.1667, 0.0139], ["C", 0.3307, 0.4997, 0.0125], ["C", 0.5011, 0.8346, 0.0119], ["C", 0.5013, 0.3351, 0.0132], ["C", 0.6645, 0.6675, 0.0108], ["C", 0.8327, 0.0019, 0.0137], ["C", 0.6643, 0.1673, 0.0129], ["C", 0.8323, 0.4999, 0.0123], ["C", 0.9989, 0.8304, 0.0116], ["C", 0.9988, 0.3357, 0.0131], ["Si", 0.1669, 0.6663, 0.0515], ["Si", 0.3335, 0.0007, 0.0519], ["Si", 0.1662, 0.1667, 0.052], ["Si", 0.3327, 0.5001, 0.0513], ["Si", 0.5004, 0.8334, 0.0512], ["Si", 0.5006, 0.3338, 0.0517], ["Si", 0.6662, 0.6669, 0.0507], ["Si", 0.8329, 0.0001, 0.0519], ["Si", 0.6659, 0.1669, 0.0518], ["Si", 0.833, 0.5, 0.0512], ["Si", 0.9995, 0.832, 0.0511], ["Si", 1.0, 0.3339, 0.0516], ["C", 0.1667, 0.5, 0.0644], ["C", 0.3333, 0.8333, 0.0644], ["C", 0.1667, 1.0, 0.0644], ["C", 0.3333, 0.3333, 0.0644], ["C", 0.5, 0.6667, 0.0644], ["C", 0.5, 0.1667, 0.0644], ["C", 0.6667, 0.5, 0.0644], ["C", 0.8333, 0.8333, 0.0644], ["C", 0.6667, 1.0, 0.0644], ["C", 0.8333, 0.3333, 0.0644], ["C", 0.0, 0.6667, 0.0644], ["C", 0.0, 0.1667, 0.0644], ["Si", 0.1667, 0.5, 0.1032], ["Si", 0.3333, 0.8333, 0.1032], ["Si", 0.1667, 1.0, 0.1032], ["Si", 0.3333, 0.3333, 0.1032], ["Si", 0.5, 0.6667, 0.1032], ["Si", 0.5, 0.1667, 0.1032], ["Si", 0.6667, 0.5, 0.1032], ["Si", 0.8333, 0.8333, 0.1032], ["Si", 0.6667, 1.0, 0.1032], ["Si", 0.8333, 0.3333, 0.1032], ["Si", 0.0, 0.6667, 0.1032], ["Si", 0.0, 0.1667, 0.1032], ["C", 0.1667, 0.6667, 0.1162], ["C", 0.3333, 0.0, 0.1162], ["C", 0.1667, 0.1667, 0.1162], ["C", 0.3333, 0.5, 0.1162], ["C", 0.5, 0.8333, 0.1162], ["C", 0.5, 0.3333, 0.1162], ["C", 0.6667, 0.6667, 0.1162], ["C", 0.8333, 0.0, 0.1162], ["C", 0.6667, 0.1667, 0.1162], ["C", 0.8333, 0.5, 0.1162], ["C", 0.0, 0.8333, 0.1162], ["C", 0.0, 0.3333, 0.1162], ["Si", 0.1667, 0.6667, 0.1549], ["Si", 0.3333, 0.0, 0.1549], ["Si", 0.1667, 0.1667, 0.1549], ["Si", 0.3333, 0.5, 0.1549], ["Si", 0.5, 0.8333, 0.1549], ["Si", 0.5, 0.3333, 0.1549], ["Si", 0.6667, 0.6667, 0.1549], ["Si", 0.8333, 0.0, 0.1549], ["Si", 0.6667, 0.1667, 0.1549], ["Si", 0.8333, 0.5, 0.1549], ["Si", 0.0, 0.8333, 0.1549], ["Si", 0.0, 0.3333, 0.1549], ["C", 1.0, 0.5, 0.1677], ["C", 0.1667, 0.8333, 0.1677], ["C", 0.0, 0.0, 0.1677], ["C", 0.1667, 0.3333, 0.1677], ["C", 0.3333, 0.6667, 0.1677], ["C", 0.3333, 0.1667, 0.1677], ["C", 0.5, 0.5, 0.1677], ["C", 0.6667, 0.8333, 0.1677], ["C", 0.5, 1.0, 0.1677], ["C", 0.6667, 0.3333, 0.1677], ["C", 0.8333, 0.6667, 0.1677], ["C", 0.8333, 0.1667, 0.1677], ["Si", 1.0, 0.5, 0.2065], ["Si", 0.1667, 0.8333, 0.2065], ["Si", 0.0, 0.0, 0.2065], ["Si", 0.1667, 0.3333, 0.2065], ["Si", 0.3333, 0.6667, 0.2065], ["Si", 0.3333, 0.1667, 0.2065], ["Si", 0.5, 0.5, 0.2065], ["Si", 0.6667, 0.8333, 0.2065], ["Si", 0.5, 1.0, 0.2065], ["Si", 0.6667, 0.3333, 0.2065], ["Si", 0.8333, 0.6667, 0.2065], ["Si", 0.8333, 0.1667, 0.2065], ["C", 0.1667, 0.6667, 0.2194], ["C", 0.3333, 0.0, 0.2194], ["C", 0.1667, 0.1667, 0.2194], ["C", 0.3333, 0.5, 0.2194], ["C", 0.5, 0.8333, 0.2194], ["C", 0.5, 0.3333, 0.2194], ["C", 0.6667, 0.6667, 0.2194], ["C", 0.8333, 0.0, 0.2194], ["C", 0.6667, 0.1667, 0.2194], ["C", 0.8333, 0.5, 0.2194], ["C", 0.0, 0.8333, 0.2194], ["C", 0.0, 0.3333, 0.2194], ["H", 0.1667, 0.6667, 0.2413], ["H", 0.3333, 0.0, 0.2413], ["H", 0.1667, 0.1667, 0.2413], ["H", 0.3333, 0.5, 0.2413], ["H", 0.5, 0.8333, 0.2413], ["H", 0.5, 0.3333, 0.2413], ["H", 0.6667, 0.6667, 0.2413], ["H", 0.8333, 0.0, 0.2413], ["H", 0.6667, 0.1667, 0.2413], ["H", 0.8333, 0.5, 0.2413], ["H", 0.0, 0.8333, 0.2413], ["H", 0.0, 0.3333, 0.2413], ["Sr", 0.6336, 0.1777, 0.769], ["Al", 0.7186, 0.6474, 0.7974], ["Al", 0.0302, 0.8085, 0.8039], ["O", 0.331, 0.1846, 0.9683], ["O", 0.9861, 0.9992, 0.9683], ["Al", 0.6517, 0.4849, 0.6095], ["Sr", 0.9082, 0.905, 0.7412], ["O", 0.0978, 0.4311, 0.9183], ["Al", 0.8449, 0.0908, 0.6713], ["O", 0.1542, 0.7233, 0.922], ["O", 0.4117, 0.4148, 0.688], ["O", 0.3568, 0.8825, 0.6861], ["O", 0.9788, 0.9292, 0.7908], ["O", 0.3422, 0.1106, 0.7146], ["Sr", 0.0565, 0.5373, 0.8072], ["O", 0.0014, 0.5104, 0.9666], ["O", 0.3089, 0.6604, 0.5942], ["O", 0.6771, 0.8301, 0.5967], ["O", 0.9663, 0.2664, 0.6833], ["O", 0.3295, 0.0868, 0.772], ["O", 0.4923, 0.0021, 0.9663], ["Sr", 0.1742, 0.4812, 0.6708], ["O", 0.6864, 0.6625, 0.7608], ["O", 0.1179, 0.1462, 0.7385], ["O", 0.8806, 0.168, 0.5955], ["O", 0.8376, 0.9857, 0.701], ["O", 0.6634, 0.3428, 0.5946], ["Sr", 0.8477, 0.8142, 0.6341], ["O", 0.4524, 0.1771, 0.9259], ["Sr", 0.5094, 0.7736, 0.7725], ["O", 0.3801, 0.2903, 0.8619], ["Al", 0.0322, 0.1529, 0.6142], ["Sr", 0.2385, 0.8549, 0.8782], ["O", 0.8059, 0.6409, 0.5963], ["Sr", 0.5762, 0.854, 0.6953], ["O", 0.6036, 0.1077, 0.7207], ["Sr", 0.5792, 0.2913, 0.886], ["Al", 0.3151, 0.9127, 0.7743], ["O", 0.1318, 0.8653, 0.8337], ["Al", 0.4288, 0.3221, 0.9421], ["O", 0.3752, 0.8709, 0.7438], ["Sr", 0.5992, 0.9463, 0.8367], ["O", 0.1607, 0.022, 0.8885], ["O", 0.1648, 0.3239, 0.5943], ["Al", 0.8389, 0.96, 0.8001], ["O", 0.2717, 0.2906, 0.9188], ["Al", 0.0277, 0.2371, 0.8364], ["O", 0.1714, 0.2742, 0.8143], ["O", 0.9608, 0.1181, 0.9233], ["O", 0.7734, 0.0054, 0.7708], ["Al", 0.0347, 0.5435, 0.9319], ["O", 0.5685, 0.4676, 0.7985], ["O", 0.1528, 0.8083, 0.5947], ["Al", 0.3085, 0.801, 0.9459], ["Al", 0.1551, 0.6564, 0.6089], ["Al", 0.5798, 0.4652, 0.7611], ["O", 0.3396, 0.6784, 0.9656], ["Al", 0.5022, 0.5233, 0.6599], ["O", 0.3636, 0.4997, 0.6372], ["Al", 0.7448, 0.4928, 0.9421], ["O", 0.6938, 0.8634, 0.9642], ["O", 0.9786, 0.3948, 0.7633], ["O", 0.6178, 0.4614, 0.6446], ["O", 0.2001, 0.2082, 0.6358], ["O", 0.0823, 0.2134, 0.8695], ["Al", 0.5824, 0.1537, 0.9448], ["Al", 0.8542, 0.0319, 0.9531], ["Al", 0.2924, 0.1718, 0.7441], ["O", 0.4606, 0.9545, 0.7973], ["O", 0.4945, 0.0002, 0.5986], ["Sr", 0.9114, 0.9522, 0.8754], ["O", 0.6698, 0.9006, 0.8834], ["Sr", 0.2643, 0.0098, 0.6243], ["O", 0.3129, 0.5906, 0.7978], ["O", 0.6629, 0.3262, 0.9648], ["O", 0.4985, 0.0282, 0.8704], ["Sr", 0.2777, 0.1184, 0.8217], ["O", 0.6109, 0.7118, 0.6629], ["O", 0.1312, 0.7775, 0.7783], ["O", 0.1541, 0.3221, 0.9674], ["O", 0.0189, 0.0021, 0.5955], ["O", 0.1026, 0.8892, 0.6648], ["O", 0.8727, 0.6391, 0.8057], ["Sr", 0.9678, 0.5821, 0.7408], ["Sr", 0.7095, 0.1856, 0.6222], ["Sr", 0.1494, 0.1302, 0.6828], ["O", 0.9653, 0.3576, 0.8415], ["Sr", 0.3973, 0.4845, 0.8302], ["O", 0.4764, 0.4752, 0.9661], ["Al", 0.5707, 0.9742, 0.8982], ["O", 0.6677, 0.0363, 0.6612], ["O", 0.8158, 0.6426, 0.9641], ["Al", 0.1707, 0.7751, 0.6747], ["Sr", 0.4932, 0.7917, 0.6275], ["O", 0.6891, 0.7836, 0.812], ["O", 0.8577, 0.4765, 0.9174], ["O", 0.4026, 0.3601, 0.7501], ["O", 0.9272, 0.063, 0.6435], ["Al", 0.322, 0.3535, 0.6137], ["Al", 0.1168, 0.294, 0.9335], ["Sr", 0.1912, 0.3703, 0.769], ["Sr", 0.9013, 0.2832, 0.8907], ["O", 0.6761, 0.137, 0.9165], ["Al", 0.4134, 0.9912, 0.7157], ["O", 0.873, 0.0617, 0.8301], ["O", 0.5913, 0.4634, 0.9224], ["Sr", 0.8787, 0.1975, 0.729], ["O", 0.4329, 0.8446, 0.9184], ["O", 0.6888, 0.4077, 0.7451], ["O", 0.1953, 0.6926, 0.6436], ["O", 0.8228, 0.1622, 0.9677], ["O", 0.4981, 0.4857, 0.5943], ["O", 0.3456, 0.2079, 0.5943], ["Al", 0.2324, 0.21, 0.8846], ["O", 0.2002, 0.8456, 0.9679], ["Sr", 0.523, 0.6691, 0.9341], ["Sr", 0.1606, 0.9981, 0.938], ["Sr", 0.5723, 0.3275, 0.6996], ["O", 0.0804, 0.6285, 0.6974], ["O", 0.0047, 0.5032, 0.5955]]}, "definitions": "The barrier for holes is the channel's valence edge less the insulator's, and that for electrons is the insulator's conduction edge less the channel's. By our own rule, the glass's valence edge passes over one filled level for every 20 anions, which in oxides usually puts it 0.2 to 0.7 eV under the highest, and with nitrogen can put it further. Its conduction edge passes over up to as many empty levels that are spread over fewer than ten atoms.", "run_times": ["r²SCAN and HSE06 on the channel's crystal (8 atoms): 8 s on 16 vCPUs (Intel Xeon).", "melt, quench and vibrations of the glass with PET-MAD, 6 runs (108 atoms): 1,453 to 2,055 s each on 4 vCPUs (AMD EPYC).", "r²SCAN relaxation of the glass in the DFT code, 6 runs (108 atoms): 130 to 742 s each on 16 vCPUs (AMD EPYC).", "levels of the glass in the DFT code, once with HSE06 and twice with dielectric-dependent PBE0, 6 runs (108 atoms): 203 to 327 s each on 16 vCPUs (AMD EPYC).", "melt and quench of the insulator on the channel with PET-MAD, 10 runs (288 atoms): 897 to 3,015 s each on 16 vCPUs (AMD EPYC, Intel Xeon).", "r²SCAN relaxation of the stack in the DFT code, 10 runs (384 atoms): 194 to 441 s each on 16 vCPUs (AMD EPYC, Intel Xeon)."]}